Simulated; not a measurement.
{"formula": "LiBa4Sb3O12", "space_group": "Im-3m", "property": "electronic permittivity and Born charges", "method": {"name": "HSE06 perturbation theory, with the ions held, on the structure from r²SCAN", "program": "dft", "known_error": "In our tests of HSE06 on 19 crystals without moments, the electronic permittivity was typically 2% from the measured one, and at worst 35% too low."}, "notes": ["The indices and the reflectance, at normal incidence, hold well below the gap and above the vibrations, and the polarisability is by Clausius and Mossotti's relation.", "Tensors have x along a and y in the plane of a and b, and a Born tensor is that of the atom at its site's listed position, with a row for each direction of the field. An element's sites are numbered in the structure's order.", "The structure's stability wasn't tested in HSE06.", "The values leave out spin–orbit coupling.", "The remaining notes are on the crystal's structure and ground state.", "The gap in r²SCAN is typically 20 to 30% too narrow, by our tests."], "values": {"electronic_permittivity": 3.89, "refractive_index": 1.97, "principal_refractive_indices": [1.971, 1.971, 1.971], "birefringence": 0.0, "reflectance_below_the_gap": 0.107, "electronic_polarisability_Å3_per_formula_unit": 32.7, "electronic_permittivity_tensor": [[3.89, 0, 0], [0, 3.89, 0], [0, 0, 3.89]], "born_charges_e": [{"site": "Li", "mean": 1.41}, {"site": "Ba", "mean": 2.75, "tensor": [[2.75, -0.18, -0.18], [-0.18, 2.75, -0.18], [-0.18, -0.18, 2.75]]}, {"site": "Sb", "mean": 4.91, "tensor": [[3.49, 0, 0], [0, 5.62, 0], [0, 0, 5.62]]}, {"site": "O1", "mean": -2.49, "tensor": [[-3.97, 0, 0], [0, -1.75, 0], [0, 0, -1.75]]}, {"site": "O2", "mean": -2.03, "tensor": [[-2.02, 0, 0], [0, -2.04, 0], [0, 0, -2.04]]}]}, "structure": {"cell": {"a": 8.239}, "sites": [["Li", "2a", 0, 0, 0], ["Ba", "8c", 0.25, 0.25, 0.25], ["Sb", "6b", 0, 0.5, 0.5], ["O", "12d", 0.25, 0, 0.5], ["O", "12e", 0.269, 0, 0]], "relaxed_in": "r²SCAN", "starting_structure": "a calculated one from the Materials Project"}, "ground_state": {"method": "r²SCAN", "program": "dft", "energy_above_hull_meV_per_atom": 0, "magnetic_order": "none"}, "run_times": {"this_property": ["HSE06 single point (20 atoms, 3×3×3 k-mesh): 26 s on 16 vCPUs (Intel Xeon).", "HSE06 DFPT permittivity and Born charges with their ground state (20 atoms, 3×3×3 k-mesh, further k-points of its own for the field's response): 26 s on 32 vCPUs (AMD EPYC).", "Together these used 21 vCPU-minutes."]}}